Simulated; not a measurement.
{"formula": "CaNiIn2", "space_group": "Cmcm", "property": "plasma frequency and Fermi velocity", "method": {"name": "r²SCAN", "program": "The DFT code and BoltzTraP2 26.3.1", "known_error": "In our tests on 28 metals, its plasma frequencies missed the measured ones by 13% in the median and were mostly too high, most of all in the magnets Fe and FeSn, at 1.7 and 2.6 times the measured."}, "notes": ["BoltzTraP2 interpolated the bands from 1463 irreducible k-points. The sums over the Fermi surface are at 300 K, without spin–orbit coupling. The plasma frequency is Drude's, unscreened. All electrons are taken to have one mean free path λ, which isn't calculated. Correlations that make electrons heavier are left out."], "structure": {"cell": {"a": 4.314, "b": 10.464, "c": 7.551}, "sites": [["Ca", "4c", 0, 0.0599, 0.25], ["Ni", "4c", 0, 0.7816, 0.25], ["In", "8f", 0, 0.3484, 0.0529]], "relaxed_in": "r²SCAN", "starting_structure": "a calculated one from the Materials Project"}, "values": {"plasma_frequency_eV": 4.52, "rms_fermi_velocity_1e5_m_per_s": 6.01, "resistivity_times_mean_free_path_1e-16_ohm_m2": 15.2, "lowest_plasma_frequency_eV": 3.72, "highest_plasma_frequency_eV": 5.11, "resistivity_times_mean_free_path_along_best_axis_1e-16_ohm_m2": 12.5, "resistivity_times_mean_free_path_along_worst_axis_1e-16_ohm_m2": 21.2}, "ground_state": {"method": "r²SCAN", "program": "dft", "energy_above_hull_meV_per_atom": 2, "magnetic_order": "none"}, "notes_on_the_results": {"notes": ["The plasma frequency is 5.11 eV along c, 4.61 along a and 3.72 along b, with a root mean square of 4.52.", "The resistivity times λ is 12.5 × 10⁻¹⁶ Ω m² along c, 14.2 along a and 21.2 along b, with a harmonic mean of 15.2."]}, "run_times": {"this_property": ["r²SCAN single point with band energies (8 atoms, 300 k-points, bands at 90 k-points): 39 s on 4 vCPUs (Intel Xeon).", "r²SCAN single point with band energies, 6 runs (8 atoms, 300 k-points): from 8 s (bands at 228 k-points) to 57 s (bands at 1,463 k-points) on 16 vCPUs, summing to 2.2 min.", "BoltzTraP2, band interpolation and Boltzmann transport, 4 runs (8 atoms, 5 bands): from 6 s (90 irreducible k-points) to 18 s (1,463 irreducible k-points) on 4 vCPUs (AMD EPYC), summing to 38 s.", "Together these used 41 vCPU-minutes."]}}